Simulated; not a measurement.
{"formula": "YCu2O4", "space_group": "C2/c", "property": "vacancy", "of": {"defect": "Y vacancy", "charge": 0}, "method": {"name": "r²SCAN supercell, relaxed in a fixed cell", "program": "dft", "known_error": "In 25 pure metals the vacancy's energy was 0.3 eV from the measured one on average and up to 1.1 eV off, and five vacancies other than O's in compounds with a gap were 0.2 to 1.1 eV too low; no alloy or metallic compound was checked, and of magnetic compounds only two oxides, whose O vacancies were 0.3 and 0.9 eV too high."}, "notes": ["Those differ slightly, which adds to the error of any difference between the runs, and can by itself fail a check.", "It is in an antiferromagnetic supercell of 84 atoms that repeats every 10.1 Å.", "In the compound the chemical potential of Y is at most its element's, and wherever it is lower, the vacancy costs less by as much.", "Only the neutral defect was calculated, though in a crystal with a gap a charged one may cost less.", "The remaining notes are on the crystal's structure and ground state.", "r²SCAN can choose the wrong magnetic order, or give one to a crystal that really has none."], "caution": "The crystal's structure or ground state is in some doubt; see the notes after the results.", "values": {"formation_energy_with_its_atom_put_in_its_element_eV": 12.03, "the_same_with_no_atom_moved_eV": 13.42, "element_as": "hcp Y (space group P6_3/mmc, ferromagnetic in r²SCAN, unlike the real metal; the moments lower that metal by about 40 meV per Y atom)", "change_of_net_moment_muB": 1.0}, "structure": {"cell": {"a": 7.843, "b": 9.561, "c": 5.599, "beta": 133.68}, "sites": [["Y", "4e", 0, 0.3752, 0.25], ["Cu", "4a", 0, 0, 0], ["Cu", "4c", 0.25, 0.25, 0], ["O", "8f", 0.154, 0.1786, 0.1954], ["O", "8f", 0.2106, 0.425, 0.0995]], "relaxed_in": "r²SCAN", "starting_structure": "a calculated one from the Materials Project"}, "ground_state": {"method": "r²SCAN", "program": "dft", "energy_above_hull_meV_per_atom": 0, "magnetic_order": "antiferromagnetic"}, "notes_on_the_results": {"notes": ["Relaxing moves the nearest atoms: 8 O by 0.08 to 0.33 Å outwards.", "The crystal's gap in r²SCAN is 0.40 eV, and the vacancy leaves 1.0 electrons in it, about 0.1 eV above the valence band.", "A learned potential (PET-OMat) gave DFT its first guess, and found no other low minimum by pushing the atoms around this vacancy. From the undistorted crystal, DFT reached the same energy. Eight further starting structures for DFT had a new bond between two of the vacancy's anions, or one anion moved into the empty site. Those gave no clearly lower form. Also relaxed: the same site from a starting structure with bonded anions, 1.91 eV higher (its largest move is O's 0.63 Å, its shortest new contact is O–O at 1.43 Å and its highest filled level lies about 0.2 eV above the valence band); the same site from a starting structure with bonded anions, 2.03 eV higher (its largest move is O's 0.77 Å, its shortest new contact is O–O at 1.45 Å and its highest filled level lies about 0.1 eV above the valence band); the same site from a starting structure with bonded anions, 2.20 eV higher (its largest move is O's 0.76 Å, its shortest new contact is O–O at 1.42 Å and its highest filled level lies about 0.1 eV above the valence band); the same site from a starting structure with bonded anions, 2.33 eV higher.", "The remaining notes are on the crystal's structure and ground state.", "Without a U, the gap in r²SCAN of a compound with moments on an open d shell can be several times too narrow."]}, "run_times": {"this_property": ["The learned potential PET-OMat, relaxations of a supercell with a vacancy (83 atoms, 1 defect position): 75 s on 16 vCPUs (Intel Xeon).", "r²SCAN relaxation in a fixed cell, 11 runs (12 k-points, spin-polarised): from 2.6 min (84 atoms, 6 steps) to 23 min (83 atoms, 22 steps) on 16 vCPUs, summing to 69 min.", "r²SCAN single point, 18 runs (83 atoms, spin-polarised): from 68 s (12 k-points) to 4.7 min (48 k-points) on 16 vCPUs (AMD EPYC), summing to 32 min.", "r²SCAN single point, 2 runs (14 atoms, spin-polarised): 20 s (72 k-points) and 1.9 min (288 k-points) on 4 vCPUs (Intel Xeon).", "r²SCAN single point, 2 runs (83 atoms, 12 k-points, spin-polarised): 5.4 to 6.0 min each on 16 vCPUs (AMD EPYC).", "Together these used 30 vCPU-hours.", "Its runs, timed or not, include those on the perfect crystal, but not any shared ones behind its element's energy."]}}